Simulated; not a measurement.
{"formula": "Ti2MnCoPt2Ga2", "space_group": "P-4m2", "property": "magnetic moments under pressure", "method": {"name": "r²SCAN, from cells of slightly less and more volume with the shape and atoms relaxed, at 0 K", "program": "dft", "known_error": "In our tests of r²SCAN on three strongly magnetic metals, the net moment's fall with pressure was within 12% of the measured one in two of them, but three times too small in YFe₂, and in 29 crystals whose d ln m/d ln V was 1 or more, another meta-GGA found no magnetic order in half, and typically differed by a factor of two in the rest."}, "notes": ["The values leave out spin–orbit coupling.", "The remaining notes are on the crystal's structure and ground state.", "r²SCAN puts the magnetic metals Cr, Fe and Co too low in energy beside many of their compounds, so one that has been made can seem unstable, most of all where that element is among its competing phases.", "r²SCAN can give a metal moments that are too large, or that the real one lacks, and can choose the wrong order."], "caution": "Some of these results are doubtful; see the notes after them.", "values": {"log_moment_slope_with_log_volume": 0.84, "hydrostatic_bulk_modulus_GPa": 159}, "structure": {"cell": {"a": 4.298, "c": 6.208}, "sites": [["Ti", "2g", 0, 0.5, 0.255], ["Mn", "1a", 0, 0, 0], ["Co", "1c", 0.5, 0.5, 0.5], ["Pt", "1b", 0.5, 0.5, 0], ["Pt", "1d", 0, 0, 0.5], ["Ga", "2g", 0, 0.5, 0.7462]], "relaxed_in": "r²SCAN", "starting_structure": "a calculated one from the Open Quantum Materials Database"}, "ground_state": {"method": "r²SCAN", "program": "dft", "energy_above_hull_meV_per_atom": 94, "magnetic_order": "ferrimagnetic", "kind_of_order_is_decided_in_this_method": false}, "notes_on_the_results": {"notes": ["With 2% less and more volume (steps of 0.02 in ln V), and the shape and atoms relaxed, in the same magnetic order, the pressure changes by +3.30 and −3.05 GPa, which is a bulk modulus of 159 GPa. Each 1% of volume changes a by 0.26% and c by 0.48%.", "The integral of the spin density's size, which is 0.81 μB per atom, changes by −1.87% when squeezed and by +1.51% when stretched, so d ln m/d ln V is 0.84. The net moment changes by −0.181 and +0.162 μB per formula unit.", "Its elastic constants didn't settle whether the structure is mechanically stable, and these results are for it with its symmetry kept.", "The remaining notes are on the crystal's structure and ground state.", "The magnetic order is undecided, since the lowest states are too close to rank with confidence."]}, "run_times": {"this_property": ["r²SCAN relaxation in a fixed cell, 7 runs (8 atoms, 768 k-points, spin-polarised): from 11 s (1 step) to 64 s (4 steps) on 16 vCPUs, summing to 4.5 min."]}}